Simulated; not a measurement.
{"formula": "LaVO4", "space_group": "P2_1/c", "property": "point defect", "of": {"defect": "interstitial O"}, "method": {"name": "r²SCAN supercell at one k-point, searched from several starting structures in PBEsol, relaxed in VASP, given its energies by single points in our DFT code, corrected for its size, and set against HSE06's band edges", "program": "VASP 6.6.1 for the supercells' structures, with our DFT code for their energies, our DFT code for the band edges and the permittivity, and pydefect 0.10.1 for the correction", "known_error": "This sort of defect wasn't checked systematically, but donors' levels deeper than 0.1 eV were 0.4 eV from measured ones on average, and anion vacancies' 0.6 eV; formation energies were 0.5 eV off for Schottky and Frenkel pairs, nearly all in halides, and a like calculation of neutral oxygen vacancies was 0.8 eV off. All those tests but the oxygen vacancies' had VASP's energies for the supercells, and not our DFT code's. The cells weren't relaxed again in our DFT code, which would usually change the energies only slightly. A capture's relaxation and emission peak are more sensitive to that."}, "notes": ["Charges from +2 to −2 were calculated, in a supercell of 72 atoms whose images lie 9.9 Å apart. There, at one mean-value k-point, away from Γ, VASP relaxed 16 defect structures with PBEsol, and then, with r²SCAN, the best at each charge that the defect held. A relaxation stops, often at its first step in the second functional, once it is predicted to gain under 4 meV more in the first or 8 meV in the second, and that gain is counted. One that runs out of steps may have up to 50 meV left. The size correction (after Kumagai and Oba) uses a static permittivity of 13.4 to 18.7 by axis.", "The remaining notes are on the crystal's structure and ground state.", "A real form can lie above another if it is made at high pressure or temperature. DFT can also misrank two forms, as r²SCAN puts rutile above anatase, and hcp Co above bcc.", "In our tests on thirteen oxides of pentavalent V, the gap in r²SCAN was from 13% narrower than the measured one to 30% wider, and more often wider."], "caution": "Some of these results are doubtful; see the notes after them.", "values": {"host_band_gap_eV": 5.15, "stable_charges": [2, 1, 0, -2], "transition_levels": [{"charges": "+2/+1", "above_valence_band_eV": 0.81, "below_conduction_band_eV": 4.34}, {"charges": "+1/0", "above_valence_band_eV": 0.98, "below_conduction_band_eV": 4.17}, {"charges": "0/-2", "above_valence_band_eV": 3.04, "below_conduction_band_eV": 2.11}], "formation_energy_with_fermi_level_at_valence_band_top_eV": {"+2": 0.48, "+1": 1.29, "0": 2.28, "-1": 5.43, "-2": 8.37}, "formation_energy_with_fermi_level_in_mid_gap_eV": 2.28, "growth_for_these_energies": {"favours_the_defect": "most", "chemical_potentials_from_elements_at_0_K_eV": {"O": -1.1}, "in_equilibrium_with": ["O₂ gas at 1000 K and 1 bar"]}, "opposite_growth": {"chemical_potentials_from_elements_at_0_K_eV": {"O": -3.25}, "in_equilibrium_with": ["solid LaVO₃"], "adds_to_formation_energy_eV": 2.15}, "unpaired_electrons": {"+2": 0, "+1": 1, "0": 0, "-2": 0}, "capture_of_a_carrier": {"charge_before": -2, "captures": "hole", "zero_phonon_line_eV": 2.93, "relaxation_energy_eV": 1.35, "mean_phonon_energy_meV": 49, "huang_rhys_factor": 27.3, "classical_barrier_to_nonradiative_capture_eV": 0.47, "emission_peak_if_radiative_eV": 1.59, "emission_width_at_300_K_eV": 0.7}}, "structure": {"cell": {"a": 6.724, "b": 7.29, "c": 8.4, "beta": 125.73}, "sites": [["La", "4e", 0.1756, 0.1564, 0.2781], ["V", "4e", 0.3138, 0.6649, 0.1988], ["O", "4e", 0.1116, 0.6562, 0.6141], ["O", "4e", 0.1814, 0.0016, 0.7541], ["O", "4e", 0.3424, 0.6054, 0.0181], ["O", "4e", 0.391, 0.2202, 0.1183]], "relaxed_in": "r²SCAN", "starting_structure": "a measured one from the Crystallography Open Database"}, "ground_state": {"method": "r²SCAN", "program": "our DFT code", "energy_above_hull_meV_per_atom": 10, "magnetic_order": "none"}, "notes_on_the_results": {"notes": ["Aligned by the mean electrostatic potential, HSE06's valence-band top lies 0.67 eV below r²SCAN's, and its conduction-band bottom 0.58 eV above r²SCAN's, whose gap is 3.90 eV with the supercell's settings. Unless it is said below, a deep level stays put while those edges move, so its depth changes by that edge's shift.", "The formation energies and levels are from single points in our DFT code with r²SCAN, at the same k-point, on the structures that VASP relaxed: the perfect cell's and the defect's at charges of +2, +1, 0, −1 and −2, and also as the trapped hole distorts it. The elements' energies are our DFT code's too, as the chemical potentials are. The structures, the spins, the orbitals that decide which states count and the relaxation that follows a capture are VASP's. So are r²SCAN's own gap and band edges above, and the energy by which the perfect crystal traps a carrier, which therefore compares only roughly with the energies here.", "The level (0/−2) takes more than one electron at once (negative U), and there the charge −1 lies 0.11 eV higher.", "At a charge of −2, it has 2 V at 2.02 to 2.22 Å, 2 O at 2.33 to 2.41 Å and 2 La at 2.41 to 2.48 Å, and one O atom has moved 1.0 Å away from it. At a charge of 0, it has 1 O at 1.49 Å. At a charge of +1, with one unpaired electron and 75% of the atoms' spin on two O, it has 1 O at 1.39 Å. At a charge of +2, it has 2 O at 1.47 Å.", "From its element at 0 K, whatever else that would form, it costs 1.10 eV less.", "At a charge of −2 the defect can capture a hole from the valence-band top, which frees 2.93 eV. The atoms then move, by 3.2 amu^½ Å in mass-weighted distance, and give 1.35 eV to phonons, so the emission peaks at 1.59 eV. Of that relaxation, 0.31 eV is the correction for the cell's size, mostly for the ions' polarisation beyond it. The motion and its forces are only those within the cell. By the forces that set off that motion, the phonons' mean energy is 49 meV, and so the Huang–Rhys factor is 27. That makes the band 0.61 eV wide at half its height in the cold, and 0.70 eV at 300 K. The two states' parabolas cross 0.47 eV up, which is the classical barrier to capture without light. Any error in HSE06's gap passes into these energies. This capture is at the level (−1/−2), 2.93 eV above the valence-band top and 2.22 eV below the conduction-band bottom. That isn't among the levels above, since the state at a charge of −1 misses being stable by 0.11 eV where it comes nearest. In that state, with one unpaired electron and 84% of the atoms' spin on two O, it has 2 V at 1.99 to 2.34 Å, 1 O at 2.02 Å and 2 La at 2.53 to 2.57 Å, and one O atom has moved 0.8 Å away from it. Stiff modes rule the phonons' mean energy, so the Huang–Rhys factor is a lower bound. The hole is taken from its band's edge, though by this method it first traps itself in this crystal, by 0.49 eV, which would lower the zero-phonon line by as much. In our tests in GaN, this method's emission peaks were 0.15 to 0.9 eV too low.", "O₂ is taken as no richer than at 1000 K and 1 bar, and all else is at 0 K. With the Fermi level less than 0.97 eV below the conduction-band bottom its energy is below zero, so it would form until it had pushed the Fermi level back.", "The charge +1 is stable by only 0.09 eV, which is within this method's error, so it may not be stable at all. Each charge's spin was chosen at a k-point that splits degenerate levels, and in PBEsol unless another came close there, so a higher one may be the true one. Only its likeliest places were calculated, so a lower one may have been missed. Only the nearest neighbours are listed, so longer bonds may be left out. In such a compound of V, HSE06's gap may be too wide as well as too narrow, and the levels' depths err with it. The edges' error also passes into the formation energies of charged states, and of those with a shallow or localised carrier.", "The remaining notes are on the crystal's structure and ground state.", "The crystal lies 10 meV per atom above another structure of this formula, one from the Materials Project in space group I4_1/amd."]}, "run_times": {"this_property": ["Our DFT code, r²SCAN single point, 8 runs: from 19 s (73 atoms, 1 k-point, charged cell) to 2.0 min (73 atoms, 1 k-point, spin-polarised, charged cell) on 4 vCPUs (Intel Xeon), summing to 6.5 min.", "Our DFT code, HSE06 single point with band energies (24 atoms, 20 k-points, bands at 3 k-points): 2.5 min on 16 vCPUs (AMD EPYC).", "Our DFT code, r²SCAN single point with band energies (24 atoms, 60 k-points, bands at 4 k-points): 11 s on 16 vCPUs (AMD EPYC).", "Our DFT code, r²SCAN single point with band energies (24 atoms, 60 k-points, bands at 13 k-points): 35 s on 4 vCPUs (Intel Xeon).", "Our DFT code, r²SCAN DFPT Γ-point phonons, permittivity and Born charges with their ground state (24 atoms, 36 k-points, further k-points of its own for the field's response): 1.7 min on 16 vCPUs (AMD EPYC).", "pydefect, finite-size charge corrections, 25 runs: 2 to 3 s each on 4 vCPUs, summing to 56 s.", "Its runs, timed or not, include those on the perfect crystal, and any on an element, but not those behind its hull of competing phases."]}}